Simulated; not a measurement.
{"formula": "BaSn2", "space_group": "P-3m1", "property": "shifts of the vibrations at Γ with pressure", "method": {"name": "harmonic modes at Γ, from force constants by perturbation theory in r²SCAN, in cells with 2% less and more volume, with the shape and atoms relaxed", "program": "The DFT code, with our own scripts for the modes and their slopes", "known_error": "In our only test on a metal, Sb, the slope was nearly twice the measured one, while in 14 insulators without moments, half of 62 measured slopes, all under 10 cm⁻¹ per GPa, were met within 0.4."}, "notes": ["A Grüneisen parameter is −d ln ν/d ln V, and a slope is that times the frequency over the bulk modulus, both at zero pressure and 0 K.", "In our tests, two codes' Grüneisen parameters differed by up to 0.15 for lines above 170 cm⁻¹, and mostly by up to 0.4 for those from 90 to 150, and none under 90 was compared. For a line near 90 cm⁻¹ that pressure softens fast, they were −5.9 and −4.4.", "In our tests on 20 non-magnetic metals in r²SCAN, 1.5 times the k-points along each axis changed the highest line's Grüneisen parameter by 3% or less in 18, and by 10 and 14% in the other two.", "The k-points can move a metal's low modes far: in our tests a denser mesh raised one by half in one metal, and made a large imaginary one real in another.", "The values leave out spin–orbit coupling."], "caution": "Some of these results are doubtful; see the notes after them.", "values": {"highest_mode_slope_cm-1_per_GPa": 4.9, "highest_mode_gruneisen_parameter": 1.1, "least_gruneisen_parameter_of_modes_from_50_cm-1": 0.5, "modes": [{"frequency_cm-1": 85, "symmetry": "Eu", "allowed_in": "infrared", "gruneisen_parameter": 2.1, "slope_cm-1_per_GPa": 5.0, "kinetic_energy_and_motion": "Ba 63%, Sn 37%"}, {"frequency_cm-1": 89, "symmetry": "A2u", "allowed_in": "infrared", "gruneisen_parameter": 2.4, "slope_cm-1_per_GPa": 5.8, "kinetic_energy_and_motion": "Ba 63%, Sn 37%"}, {"frequency_cm-1": 140, "symmetry": "A1g", "allowed_in": "Raman", "gruneisen_parameter": 0.5, "slope_cm-1_per_GPa": 1.8, "kinetic_energy_and_motion": "Sn 100%"}, {"frequency_cm-1": 156, "symmetry": "Eg", "allowed_in": "Raman", "gruneisen_parameter": 1.1, "slope_cm-1_per_GPa": 4.9, "kinetic_energy_and_motion": "Sn 100%"}], "bulk_modulus_GPa": 36, "percent_change_of_axes_for_1_percent_of_volume": {"a": 0.24, "c": 0.51}}, "structure": {"cell": {"a": 4.705, "c": 5.623}, "sites": [["Ba", "1a", 0, 0, 0], ["Sn", "2d", "1/3", "2/3", 0.3972]], "relaxed_in": "r²SCAN", "starting_structure": "a measured one from the Crystallography Open Database"}, "ground_state": {"method": "r²SCAN", "program": "dft", "energy_above_hull_meV_per_atom": 0, "magnetic_order": "none"}, "notes_on_the_results": {"notes": ["If it's really a metal, free electrons largely hide the infrared lines.", "A separate calculation of its harmonic spectrum, by frozen waves, found no imaginary mode at its own wavevectors.", "The remaining notes are on the crystal's structure and ground state.", "The ground state's bands, in r²SCAN, touch or overlap only slightly, and that functional can close a real gap."]}, "run_times": {"this_property": ["r²SCAN relaxation in a fixed cell, 7 runs (3 atoms, 448 k-points): from 8 s (1 step) to 13 s (3 steps) on 4 vCPUs (AMD EPYC), summing to 69 s.", "r²SCAN DFPT Γ-point phonons with their ground state, 3 runs (3 atoms, 2,304 k-points): 90 s to 2.6 min each on 16 vCPUs (AMD EPYC), summing to 6.0 min.", "Together these used 1.7 vCPU-hours."]}}